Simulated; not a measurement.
{"property": "formation energy and charge levels of a defect in a 2D semiconductor or insulator", "host": "monolayer MoTe₂ (2H)", "formula": "MoTe2", "defect": "a vacancy on a site of Te beside a vacancy on a site of Te across the layer", "symbol": "v_Te–v_Te(across)", "series": ["Atoms on a site of Te, beside a vacancy on a site of Te across the layer, in monolayer MoTe₂, with what is put in changing", "Monolayers with a vacancy on the site of an anion beside a vacancy on the site of an anion across the layer, with the host changing"], "method": "Plane-wave PAW DFT in our DFT code, on a free-standing monolayer that repeats only in its plane, with no symmetry and no vibrations. r²SCAN+rVV10 made 67 rough relaxations in a cell of 36 sites at one k-point, from different sites, remade bonds, random moves and net spins, and from the lowest neutral shapes among 120 relaxations in the learned potential PET-MAD and in another. r²SCAN+rVV10 relaxed the lowest few at each charge in the main cell of 108 sites at Γ, and HSE06, which has no dispersion here, relaxed the lowest few of those, and each charge's shape at the next. r²SCAN+rVV10 also tried HSE06's lowest. rev-vdW-DF2 relaxed only r²SCAN+rVV10's lowest, or failing that HSE06's. Each of these three functionals has its own lattice, which is held. Forces were brought under 0.025 eV/Å. The charges from −2 to +2 were tried. The screened hybrid is a single point on HSE06's structure. It is r²SCAN with a share of exact exchange that follows the sheet's calculated screening, from 5% at short range to 100% at long range. Spin–orbit coupling is only in the values that name it, which are single points with any moment along the normal. Each listed charge's lowest state in the main cell was tested by our DFT code's search for lower electronic states. A charged cell is corrected to a lone defect by our own form of the dielectric-slab correction (after Komsa and others, Phys. Rev. X 4, 031044), with r²SCAN+rVV10's static polarisabilities and the far atoms' potentials.", "lab_check_and_known_error": "This kind missed its lab check for levels, sites and ionisation energies, and passed it for the type of doping. The levels were measured by tunnelling in Mo and W dichalcogenides on substrates, while these sheets are free, and are themselves uncertain by 0.1 to 0.35 eV. With spin–orbit shifts added, HSE06's one-electron levels missed 21 measured depths by 0.30 eV on average (14% of the gap, against a mark of 10%), mostly by being shallower, and ordered 87% of clearly different pairs rightly. Its charge transition levels missed 12 by 0.29 eV (15%), the screened hybrid's by 0.27 (14%), and both ordered only 55% rightly. HSE06 had the measured type of doping in 24 of 26 cases, and the site, shape or spin in 10 of 14, some of them measured on thicker crystals, and two hosts' ionisation energies missed by 3% on average. Before doubtful measurements were set aside those were 25 of 29, 10 of 15 and, for three hosts, 6%. No formation energy was checked against a measurement. In r²SCAN+rVV10, and mostly in Mo and W dichalcogenides, a cell about twice as large moved formation energies and levels by 0.02 eV on average (under 1% of the mean energy or gap), though a shallow carrier's can move by 0.2. In that functional VASP repeated 49 formation energies to 0.02 eV on average (0.7% of their mean size), and 99 levels to under 0.01 eV (0.3% of the gap). In 59 cases from across this kind, a search with three times the starts found an HSE06 state that was over 0.1 eV lower (4% of a typical gap) at 10 of 195 charges, by up to 0.85 eV, though at none in a Mo or W dichalcogenide.", "definitions": "A defect counts as named while its guests stay near their sites and no other atom leaves its own by most of a bond. Other defects of the same atoms, such as swaps, weren't searched in full. Charge transition levels are thermodynamic, between the lowest shapes and spins found at each charge, and include the weakly screened energy of charging a sheet in vacuum. Of the band gaps, only the screened hybrid's and G₀W₀'s have that energy too, so a level just beyond another method's edge (a negative depth) can be inside a free sheet's gap. The screened hybrid's depths can be a few tenths of an eV too large, as its gap is mostly wider than G₀W₀'s and lacks spin–orbit coupling. A substrate or a dielectric would narrow the gap, and make donors and acceptors shallower. A carrier spreads over the cell if its mean weight on the outer half of the atoms is over 60% of that on all. A charge that is only such a carrier isn't counted, and a method that doesn't hold a charge has no value for its levels. A defect that is positive at mid-gap acts as a donor, and one that is negative as an acceptor, while a neutral one may still be a deep trap. There two charges are given where a level lies within 0.1 eV, and a neutral defect's spread carrier counts as given up. The screening length is 2π times the in-plane polarisability. One-electron levels are Kohn–Sham eigenvalues above that method's valence band, aligned by the far atoms with no charge correction. They're among the ten bands on either side of the last filled one, less those that spread over the cell. Without spin or spin–orbit coupling each holds two electrons. HSE06's solid reservoirs have r²SCAN+rVV10's cells, which are scaled to its own minimum unless they hold layers, chains or molecules. In a limit that is rich in one of the host's elements, the monolayer sets the other's, and no further compound is considered. A method in which the monolayer is unstable against its elements has no such limits. Heights count from the bent sheet, and nearest atoms are in Å from the defect's middle, with z along the normal. Moments are Hirshfeld's. A small v is a vacancy.", "notes": ["At the charge +2, r²SCAN+rVV10 didn't hold a further hole at the defect.", "At the charge +1, r²SCAN+rVV10 didn't hold a further hole at the defect."], "host_values": {"lattice_constants_Å": {"HSE06": [3.512], "r²SCAN+rVV10": [3.54], "rev-vdW-DF2": [3.538]}, "bonds_in_HSE06_Å": {"Mo–Te": [2.7]}, "band_gap_eV": {"HSE06": 1.57, "screened hybrid": 1.9, "r²SCAN+rVV10": 1.17, "rev-vdW-DF2": 1.11, "r²SCAN+rVV10 with spin–orbit coupling": 1.04, "G₀W₀ from r²SCAN, on HSE06's structure": 1.67}, "valence_band_from_the_vacuum_eV": {"HSE06": -5.22, "screened hybrid": -5.4, "r²SCAN+rVV10": -5.08, "rev-vdW-DF2": -5.08, "r²SCAN+rVV10 with spin–orbit coupling": -4.95}, "static_screening_length_in_r²SCAN+rVV10_Å": 67.6, "carriers_trapped_by_the_perfect_sheet": {"about": "In the same cells and methods, the sheet with no defect was searched for a pair of holes or of electrons that traps itself, from joined atoms and broken bonds, and in HSE06 for a single carrier, from a few distortions. A positive depth means that they are lower trapped than in the band, and a negative one that the state is metastable. No barrier to trapping was calculated, and none of this was checked against a measurement.", "states": [{"carriers": "an electron", "structure_in_HSE06": "No bond is made or broken. The largest moment is 0.78 μB, on Mo.", "transition": "(0/-1)", "below_the_conduction_band_eV": {"HSE06": -0.06, "screened hybrid": 0.02}}, {"carriers": "two electrons", "structure_in_HSE06": "No bond is made or broken. The largest moment is 0.80 μB, on Mo.", "transition": "(0/-2)", "below_the_conduction_band_eV": {"HSE06": -0.33, "screened hybrid": -0.24}}]}, "formation_energy_eV_per_formula_unit": {"HSE06": -1.0, "r²SCAN+rVV10": -0.66, "rev-vdW-DF2": -0.53}}, "formation_energy_when_neutral_eV": {"from solid Te (P3_121)": {"HSE06": 4.38, "r²SCAN+rVV10": 4.29, "rev-vdW-DF2": 3.96}, "Mo-rich": {"HSE06": 3.38, "r²SCAN+rVV10": 3.62, "rev-vdW-DF2": 3.42}, "Te-rich": {"HSE06": 4.38, "r²SCAN+rVV10": 4.29, "rev-vdW-DF2": 3.96}}, "energy_to_part_it_into_its_two_neutral_defects_eV": {"HSE06": 0.88, "r²SCAN+rVV10": 0.9, "rev-vdW-DF2": 0.86}, "charge_with_the_Fermi_level_at_mid_gap": {"HSE06": "0", "screened hybrid": "0", "r²SCAN+rVV10": "0", "rev-vdW-DF2": "0"}, "charges_stable_within_the_gap": {"HSE06": [0, -1], "screened hybrid": [0, -1]}, "charge_transition_levels": [{"transition": "(0/-1)", "from_the_vacuum_eV": {"HSE06": -4.04, "screened hybrid": -4.0, "r²SCAN+rVV10": -4.05, "rev-vdW-DF2": -4.02, "r²SCAN+rVV10 with spin–orbit coupling": -4.03}, "above_the_valence_band_eV": {"HSE06": 1.18, "screened hybrid": 1.4, "r²SCAN+rVV10": 1.03, "rev-vdW-DF2": 1.06, "r²SCAN+rVV10 with spin–orbit coupling": 0.92}, "below_the_conduction_band_eV": {"HSE06": 0.39, "screened hybrid": 0.5, "r²SCAN+rVV10": 0.15, "rev-vdW-DF2": 0.05, "r²SCAN+rVV10 with spin–orbit coupling": 0.12}}, {"transition": "(-1/-2)", "from_the_vacuum_eV": {"HSE06": -3.39, "screened hybrid": -3.37, "r²SCAN+rVV10": -3.46, "rev-vdW-DF2": -3.56, "r²SCAN+rVV10 with spin–orbit coupling": -3.44}, "above_the_valence_band_eV": {"HSE06": 1.83, "screened hybrid": 2.03, "r²SCAN+rVV10": 1.62, "rev-vdW-DF2": 1.52, "r²SCAN+rVV10 with spin–orbit coupling": 1.5}, "below_the_conduction_band_eV": {"HSE06": -0.26, "screened hybrid": -0.13, "r²SCAN+rVV10": -0.44, "rev-vdW-DF2": -0.41, "r²SCAN+rVV10 with spin–orbit coupling": -0.47}, "notes_on_the_results": {"caution": ["In HSE06 and the screened hybrid the perfect sheet's own level for trapped electrons is deeper than this one or within 0.2 eV of it, so in this step the defect holds them little better, if at all."]}}], "agreement_of_the_methods": "HSE06, r²SCAN+rVV10 and rev-vdW-DF2 agree on the sign of the formation energy from the elements, and span 0.42 eV, or 10% of the largest. HSE06, screened hybrid, r²SCAN+rVV10 and rev-vdW-DF2 agree on its charge at mid-gap. From the vacuum, the 4 functionals' (0/-1) levels span 0.05 eV, or 3% of HSE06's gap. From the vacuum, the 4 functionals' (-1/-2) levels span 0.19 eV, or 12% of HSE06's gap.", "states": [{"charge": 0, "method": "HSE06", "net_spin_μB": 0, "structure": "A site of Te is empty, and around it Mo–Mo is 2.74 Å, against 3.51 Å in the perfect sheet. A site of Te is empty, and around it Mo–Mo is 2.74 Å, against 3.51 Å in the perfect sheet. The two sites are 3.58 Å apart, one above the other. Of the host's atoms, these have drawn together: Mo–Mo from 3.51 to 2.74 Å (×3).", "one_electron_levels_in_the_gap_eV": {"HSE06": ["1.40 (×2): empty, 66% on Mo, 34% on Te"], "r²SCAN+rVV10 with spin–orbit coupling": ["0.88 (×2): empty", "0.91 (×2): empty"]}, "nearest_atoms": ["Mo 0.00 -1.58 0.00", "Mo -1.37 0.79 0.00", "Mo 1.37 0.79 0.00", "Te -1.64 -2.89 1.77", "Te -1.64 -2.89 -1.76", "Te -3.32 0.03 -1.76", "Te 1.64 -2.89 -1.76", "Te 3.32 0.03 -1.76", "Te -3.32 0.03 1.77", "Te -1.68 2.86 1.77", "Te -1.68 2.86 -1.76", "Te 1.64 -2.89 1.76", "Te 3.32 0.03 1.76", "Te 1.68 2.86 1.77", "Te 1.68 2.86 -1.76"]}, {"charge": -1, "method": "HSE06", "net_spin_μB": 1, "structure": "A site of Te is empty, and around it Mo–Mo is 2.68 (×2) and 2.99 Å, against 3.51 Å in the perfect sheet. A site of Te is empty, and around it Mo–Mo is 2.68 (×2) and 2.99 Å, against 3.51 Å in the perfect sheet. The two sites are 3.58 Å apart, one above the other. Of the host's atoms, these have drawn together: Mo–Mo from 3.51 to 2.68 Å (×2) and Mo–Mo from 3.51 to 2.99 Å.", "largest_moments_μB": ["Mo 0.66", "Mo 0.66", "Mo -0.28", "Mo -0.22", "Mo 0.05"], "one_electron_levels_in_the_gap_eV": {"HSE06": ["0.42: up, filled, 67% on Mo, 33% on Te", "1.45: down, empty, 66% on Mo, 34% on Te"], "r²SCAN+rVV10 with spin–orbit coupling": ["0.44: filled", "0.95: empty"]}, "charge_correction_eV": 0.65, "nearest_atoms": ["Mo 0.00 -1.52 0.00", "Mo 1.49 0.71 0.00", "Mo -1.49 0.71 0.00", "Te 1.65 -2.86 1.76", "Te 1.65 -2.86 -1.76", "Te -1.65 -2.86 1.76", "Te -1.65 -2.86 -1.76", "Te -1.69 2.84 1.74", "Te -1.69 2.84 -1.74", "Te 1.69 2.84 1.74", "Te 1.69 2.84 -1.74", "Te 3.40 0.00 1.78", "Te 3.40 0.00 -1.78", "Te -3.40 0.00 1.78", "Te -3.40 0.00 -1.78"]}, {"charge": -2, "method": "HSE06", "net_spin_μB": 0, "structure": "A site of Te is empty, and around it Mo–Mo is 2.54, 2.68 and 3.20 Å, against 3.51 Å in the perfect sheet. A site of Te is empty, and around it Mo–Mo is 2.54, 2.68 and 3.20 Å, against 3.51 Å in the perfect sheet. The two sites are 3.58 Å apart, one above the other. Of the host's atoms, these have drawn together: Mo–Mo from 3.51 to 2.54 Å, Mo–Mo from 3.51 to 2.68 Å and Mo–Mo from 3.51 to 3.15 Å.", "one_electron_levels_in_the_gap_eV": {"HSE06": ["0.10: filled, 70% on Mo, 30% on Te", "0.39: filled, 70% on Mo, 30% on Te"], "r²SCAN+rVV10 with spin–orbit coupling": ["0.35 (×2): filled"]}, "charge_correction_eV": 2.6, "nearest_atoms": ["Mo -0.24 -1.47 0.00", "Mo -1.55 0.70 0.00", "Mo 1.64 0.45 0.00", "Te 1.66 2.69 1.65", "Te 1.66 2.69 -1.65", "Te 1.64 -2.71 1.68", "Te 1.64 -2.71 -1.68", "Te -1.74 2.84 1.76", "Te -1.74 2.84 -1.76", "Te -1.72 -2.87 1.80", "Te -1.72 -2.87 -1.80", "Te -3.43 0.00 1.78", "Te -3.43 0.00 -1.78", "Te 3.53 -0.02 1.83", "Te 3.53 -0.02 -1.83"], "next_states_found": [{"higher_by_eV": {"HSE06": 0.35}, "net_spin_μB": 2, "structure": "A site of Te is empty, and around it Mo–Mo is 2.49, 3.10 and 3.24 Å, against 3.51 Å in the perfect sheet. A site of Te is empty, and around it Mo–Mo is 2.49, 3.10 and 3.24 Å, against 3.51 Å in the perfect sheet. The two sites are 3.58 Å apart, one above the other. Of the host's atoms, these have drawn together: Mo–Mo from 3.51 to 2.49 Å and Mo–Mo from 3.51 to 3.10 Å. Its moments are opposed (a broken-symmetry state), so this isn't a true gap between multiplets."}]}], "lowest_neutral_shapes_of_the_search": [{"method": "r²SCAN+rVV10, roughly, in the small cell", "above_the_lowest_eV": 0.0, "net_spin_μB": 0, "structure": "A site of Te is empty, and around it Mo–Mo is 2.76 (×2) and 2.78 Å, against 3.54 Å in the perfect sheet. A site of Te is empty, and around it Mo–Mo is 2.76 (×2) and 2.78 Å, against 3.54 Å in the perfect sheet. The two sites are 3.58 Å apart, one above the other. Of the host's atoms, these have drawn together: Mo–Mo from 3.54 to 2.76 Å, Mo–Mo from 3.54 to 2.77 Å and Mo–Mo from 3.54 to 2.78 Å."}, {"method": "r²SCAN+rVV10, roughly, in the small cell", "above_the_lowest_eV": 0.94, "net_spin_μB": 0, "structure": "One Mo lies in the sheet's middle plane, in a hollow, with 2 Mo at 2.62 and 2.66 Å and 6 Te at 2.70 (×4) and 2.88 (×2) Å. A site of Te is empty, and around it Mo–Mo is 2.41 Å, against 3.54 Å in the perfect sheet. A site of Te is empty, and around it Mo–Mo is 2.41 Å, against 3.54 Å in the perfect sheet. A site of Mo is empty, and around it Te–Te is 3.70, 3.75 and 3.78 (×2) Å, against 3.54 and 3.59 Å in the perfect sheet. Of the host's atoms, these have drawn together: Mo–Mo from 3.54 to 2.41 Å, Mo–Mo from 3.54 to 3.13 Å and Mo–Mo from 3.54 to 3.15 Å."}, {"method": "r²SCAN+rVV10, roughly, in the small cell", "above_the_lowest_eV": 1.22, "net_spin_μB": 0, "structure": "A site of Te is empty, and around it Mo–Mo is 2.44, 2.92 and 3.47 Å, against 3.54 Å in the perfect sheet. A site of Te is empty, and around it Mo–Mo is 2.44, 2.92 and 3.47 Å, against 3.54 Å in the perfect sheet. The two sites are 3.58 Å apart, one above the other. Of the host's atoms, these have drawn together: Mo–Mo from 3.54 to 2.44 Å, Mo–Mo from 3.54 to 2.92 Å, Mo–Mo from 3.54 to 3.08 Å and Mo–Mo from 3.54 to 3.18 Å."}], "run_times": ["r²SCAN+rVV10 single point in our DFT code (36 atoms): 14 s on 4 vCPUs (AMD EPYC).", "r²SCAN+rVV10 rough relaxations of the search, up to eight in turn, in our DFT code, 16 runs (34 atoms): 29 to 814 s each on 4 vCPUs (AMD EPYC, Intel Xeon).", "relaxations with a learned potential, and not DFT (34 atoms): 11 s on one shared H100.", "relaxations with the learned potential PET-MAD, and not DFT (34 atoms): 65 s on 16 vCPUs (Intel Xeon).", "r²SCAN+rVV10 single point in our DFT code, 5 runs (106 to 108 atoms): 36 to 135 s each on 16 vCPUs (AMD EPYC, Intel Xeon).", "r²SCAN+rVV10 relaxation in our DFT code, 6 runs (106 atoms): 51 to 218 s each on 16 vCPUs (AMD EPYC, Intel Xeon).", "HSE06 single point in our DFT code (108 atoms): 14 s on one H100.", "HSE06 relaxation in our DFT code, 8 runs (106 atoms): 11 to 48 s each on one H200.", "HSE06 relaxation in our DFT code (106 atoms): 20 s on one H100.", "HSE06 search for a lower electronic state in our DFT code, 2 runs (106 atoms): 65 to 110 s each on one H200.", "r²SCAN+rVV10 search for a lower electronic state in our DFT code, 3 runs (106 atoms): 311 to 614 s each on 16 vCPUs (AMD EPYC).", "screened hybrid single point in our DFT code (108 atoms): 31 s on one H200.", "screened hybrid single point with a search for a lower electronic state in our DFT code (106 atoms): 48 s on one H100.", "rev-vdW-DF2 single point in our DFT code (108 atoms): 26 s on 16 vCPUs (AMD EPYC).", "rev-vdW-DF2 relaxation with a search for a lower electronic state in our DFT code, 3 runs (106 atoms): 53 to 227 s each on 16 vCPUs (AMD EPYC).", "r²SCAN+rVV10 spin–orbit single point in our DFT code (108 atoms): 15 s on one H200.", "r²SCAN+rVV10 spin–orbit single point with a search for a lower electronic state in our DFT code (106 atoms): 27 s on one H100.", "HSE06 search for a lower electronic state in our DFT code (106 atoms): 57 s on one H100.", "screened hybrid single point with a search for a lower electronic state in our DFT code, 2 runs (106 atoms): 60 to 142 s each on one H200.", "r²SCAN+rVV10 spin–orbit single point with a search for a lower electronic state in our DFT code, 2 runs (106 atoms): 27 to 50 s each on one H200."]}